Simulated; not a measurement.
{"formula": "CuAlGeS4", "space_group": "I-4", "property": "point defect", "of": {"defect": "interstitial H"}, "method": {"name": "r²SCAN supercell at one k-point, searched from several starting structures in PBEsol, corrected for its size, and set against HSE06's band edges", "program": "VASP 6.6.1, with our DFT code for the band edges and the permittivity, and pydefect 0.10.1 for the correction", "known_error": "Hydrogen's levels were 0.07 eV from measured ones on average in eight semiconductors; formation energies were 0.5 eV off for Schottky and Frenkel pairs, nearly all in halides, and a like calculation of neutral oxygen vacancies was 0.8 eV off."}, "notes": ["Charges from +1 to −1 were calculated, in a supercell of 56 atoms whose images lie 10.7 Å apart. There, at one mean-value k-point, away from Γ, VASP relaxed eleven defect structures with PBEsol, and then, with r²SCAN, the best at each charge that the defect held. A relaxation stops, often at its first step in the second functional, once it is predicted to gain under 4 meV more in the first or 8 meV in the second, and that gain is counted. One that runs out of steps may have up to 50 meV left. The size correction (after Kumagai and Oba) uses a static permittivity of 7.8 to 9.2 by axis.", "H₂ is taken as no richer than at 1000 K and 1 bar, and all else is at 0 K. Steam and hydrogen's other gaseous compounds are counted only as solids at 0 K, so in a crystal that hydrogen reduces easily the true formation energy is higher.", "Only its likeliest places were calculated, so a lower one may have been missed. Only the nearest neighbours are listed, so longer bonds may be left out. HSE06 often makes so wide a gap too narrow, by a few tenths of an eV or, in the widest, by over 2 eV, so levels may lie further from one edge or both than is given, and one just inside the true gap may be missed. The edges' error also passes into the formation energies of charged states, and of those with a shallow or localised carrier.", "The remaining notes are on the crystal's structure and ground state.", "r²SCAN puts Cu's and Ag's filled d levels too high, so such a compound's gap is typically 0.6 to 1.1 eV too narrow, and can close."], "structure": {"cell": {"a": 5.338, "c": 10.031}, "sites": [["Cu", "2a", 0, 0, 0], ["Al", "2b", 0, 0, 0.5], ["Ge", "2c", 0, 0.5, 0.25], ["S", "8g", 0.2452, 0.2498, 0.3719]], "relaxed_in": "r²SCAN", "starting_structure": "a calculated one, made by putting other elements into a structure from the Materials Project or the Crystallography Open Database and relaxing it with the learned potential PET-OMat"}, "values": {"host_band_gap_eV": 2.97, "stable_charges": [1, -1], "transition_levels": [{"charges": "+1/-1", "above_valence_band_eV": 1.91, "below_conduction_band_eV": 1.06}], "formation_energy_with_fermi_level_at_valence_band_top_eV": {"+1": 0.1, "0": 2.2, "-1": 3.93}, "formation_energy_with_fermi_level_in_mid_gap_eV": 1.59, "growth_for_these_energies": {"favours_the_defect": "most", "chemical_potentials_from_elements_at_0_K_eV": {"H": -0.71}, "in_equilibrium_with": ["H₂ gas at 1000 K and 1 bar"]}, "capture_of_a_carrier": {"charge_before": -1, "captures": "hole", "zero_phonon_line_eV": 1.73, "relaxation_energy_eV": 0.84, "mean_phonon_energy_meV": null, "huang_rhys_factor": null, "classical_barrier_to_nonradiative_capture_eV": null, "emission_peak_if_radiative_eV": 0.89, "emission_width_at_300_K_eV": 0.5}}, "ground_state": {"method": "r²SCAN", "program": "our DFT code", "energy_above_hull_meV_per_atom": 0, "magnetic_order": "none"}, "notes_on_the_results": {"notes": ["Aligned by the mean electrostatic potential, HSE06's valence-band top lies 0.67 eV below r²SCAN's, and its conduction-band bottom 0.23 eV above r²SCAN's, whose gap is 2.08 eV with the supercell's settings. Unless it is said below, a deep level stays put while those edges move, so its depth changes by that edge's shift.", "The level (+1/−1) takes more than one electron at once (negative U), and there the charge 0 lies 0.18 eV higher.", "At a charge of +1, it has 1 S at 1.37 Å. At a charge of −1, it has 1 Ge at 1.64 Å and 1 Al at 1.92 Å.", "At a charge of −1 the defect can capture a hole from the valence-band top, which frees 1.73 eV. The atoms then rearrange, by 7.8 amu^½ Å in mass-weighted distance, and give 0.84 eV to phonons, so the emission peaks at 0.89 eV. Of that relaxation, 0.06 eV is the correction for the cell's size, mostly for the ions' polarisation beyond it. The motion and its forces are only those within the cell. An atom moves by 1.5 Å or more, so that distance is too long if a like site lies nearer. By the forces that set off that motion, the phonons' mean energy is 20 meV, and so the Huang–Rhys factor is 41. That makes the band 0.31 eV wide at half its height in the cold, and 0.50 eV at 300 K. The two states' parabolas cross 0.24 eV up, which is the classical barrier to capture without light. Any error in HSE06's gap passes into these energies. This capture is at the level (0/−1), 1.73 eV above the valence-band top and 1.24 eV below the conduction-band bottom. That isn't among the levels above, since the state at a charge of 0 misses being stable by 0.18 eV where it comes nearest. In that state, with one unpaired electron and 77% of the atoms' spin on one Ge and three S, it has 1 S at 1.36 Å. One pair of parabolas doesn't describe so long a move, so the phonons' energy, the Huang–Rhys factor and the barrier can't be trusted. In our tests in GaN, this method's emission peaks were 0.15 to 0.9 eV too low."]}, "run_times": {"this_property": ["Our DFT code, r²SCAN single point (7 atoms, 75 k-points): 5 s on 4 vCPUs (AMD EPYC).", "Our DFT code, HSE06 single point with band energies (7 atoms, 75 k-points, bands at 5 k-points): 46 s on 16 vCPUs (AMD EPYC).", "Our DFT code, r²SCAN single point with band energies (7 atoms, 128 k-points, bands at 4 k-points): 8 s on 4 vCPUs (Intel Xeon).", "Our DFT code, r²SCAN DFPT Γ-point phonons, permittivity and Born charges with their ground state (7 atoms, 5×5×5 k-mesh, further k-points of its own for the field's response): 20 s on 16 vCPUs (AMD EPYC).", "pydefect, finite-size charge corrections, 12 runs: 2 to 3 s each on 4 vCPUs (AMD EPYC), summing to 28 s.", "Its runs, timed or not, include those on the perfect crystal, and any on an element, but not those behind its hull of competing phases."]}}